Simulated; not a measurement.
{"conductor": "Al (fcc)", "boundary": "Σ67 (337)[1-10] symmetric tilt boundary", "disorientation_deg": 60.5, "series": ["The resistance of grain boundaries in Al (fcc): symmetric tilt about [1-10]", "The resistance of the Σ67 (337)[1-10] symmetric tilt boundary in cubic conductors"], "method": "Landauer transmission at zero bias between two semi-infinite perfect crystals, from plane-wave PAW DFT in our DFT code, in r²SCAN, PBEsol and LAK (the meta-GGA of Lebeda, Aschebrock and Kümmel), all on one structure. The junction's potential comes from a slab of 113 atoms, with about 15 Å or more of each crystal, k-points that span 38 Å or more, a Gaussian smearing of 0.1 eV and no search for lower electronic states. Each crystal's potential comes from a bulk run of its own. The plane waves fade out smoothly around 300 eV in r²SCAN, 300 eV in PBEsol and 570 eV in LAK. The conductance per area, G, is averaged over the electrons' energies at 300 K, with the atoms at rest, and is summed over 857 inequivalent k-points in r²SCAN, which the program refined. With G₁ and G₂ the perfect crystals' ballistic conductances, the specific resistance is 1/G − (1/G₁ + 1/G₂)/2, a formula that takes the arriving electrons' directions to be randomised. 1 fΩ m² is 10⁻¹⁵ Ω m². In r²SCAN, PBEsol and LAK we left out the program's second self-consistent run, at 300 K and on refined k-points.", "structure_found_by": "The clean boundary is flat, ordered and at 0 K. 1,389 trials on interatomic potentials, ranked by the learned potential PET-MAD, proposed its forms. r²SCAN relaxed the best in a periodic bicrystal, whose boundaries are about 13 Å apart, and this is the lowest that ended soundly, or the simplest that ties with it. It was then set between two perfect crystals at r²SCAN's lattice, which were held at the offset of that bicrystal's grains, and r²SCAN relaxed the 25 Å between them again, in a slab with about 7 Å or more of each.", "tests": "On 15 ordered grain boundaries in 11 conductors, 25 Å of each crystal in the slab changed the resistance by at most 0.5%. Relaxing a region about 10 Å thicker around each of those boundaries changed its resistance by at most 2%. As a second code, SIESTA with TBtrans repeated 200 of our smaller ordered boundaries in PBEsol, on the same structures and by the same formula. Of those, 95 had a guest, and 183 were drawn at random. It gave no result on 2 more. Our DFT code's whole resistance differed from SIESTA's by a median 1.3%, and by at most 20%.", "lab_check": "This method missed its lab check. As a share of what measured polycrystals show for each boundary crossed, which is itself uncertain by up to twofold, the median resistance of clean coincidence boundaries was about 90% in Al, 20% in Cu and 20% in Ni. Against less certain measurements it was about 50% in Au and 80% in Mo. Aluminium's coherent twin resisted 9 times as much as in its one measurement, in each of two programs. Earlier studies by this method missed too, as real boundaries in bulk metals resisted more than the calculated ones.", "doubts": ["Some of these results are doubtful; see the notes after them."], "results": {"r²SCAN": {"specific_resistance_fOhm_m2": 0.329, "conductance_per_fOhm_m2": 0.9702, "perfect_crystal's_ballistic_conductance_per_fOhm_m2": 1.43, "percent_of_channels_reflected": 32.0, "program's_estimate_of_the_k_sum's_error_in_the_conductance_percent": 0.5}, "PBEsol": {"specific_resistance_fOhm_m2": 0.293, "conductance_per_fOhm_m2": 1.044, "perfect_crystal's_ballistic_conductance_per_fOhm_m2": 1.5, "percent_of_channels_reflected": 30.6, "program's_estimate_of_the_k_sum's_error_in_the_conductance_percent": 0.6}, "LAK": {"specific_resistance_fOhm_m2": 0.338, "conductance_per_fOhm_m2": 0.9498, "perfect_crystal's_ballistic_conductance_per_fOhm_m2": 1.4, "percent_of_channels_reflected": 32.1, "program's_estimate_of_the_k_sum's_error_in_the_conductance_percent": 0.6}}, "range_across_methods_as_percent_of_their_mean": 13.9, "resistivity_that_one_such_boundary_across_a_line_every_10_nm_would_add_uOhm_cm": {"r²SCAN": 3.29, "PBEsol": 2.93, "LAK": 3.38}, "copper_calculated_likewise": {"boundary": "Σ67 (337)[1-10] symmetric tilt boundary", "specific_resistance_fOhm_m2": {"r²SCAN": 0.0928, "PBEsol": 0.0922, "LAK": 0.096}, "this_boundary's_over_that": {"r²SCAN": 3.5, "PBEsol": 3.2, "LAK": 3.5}}, "the_boundary": {"about": "In r²SCAN, for the clean boundary in the periodic bicrystal. A bond joins atoms within 3.41 Å. An atom is disturbed if its neighbours lie, as a root mean square, over a tenth of the shortest bond from their places in either grain. The grains are distorted even in their middles, so the bicrystal's two boundaries interact. ", "lattice_constants_A": [3.995, 3.995, 3.995], "energy_J_m2": 0.483, "excess_volume_A3_per_A2": 0.24, "repeat's_area_A2": 32.7, "the_boundary's_plane_is": "no mirror or glide plane", "disturbed_atoms_per_nm2": 30.6, "net_bonds_missing_per_nm2": 6.1, "shortest_distances_A": {"bicrystal": {"Al–Al": 2.62}, "bulk": {"Al–Al": 2.82}}}, "its_electrons": {"method": "r²SCAN", "percent_reflected_at_0.15_eV_below_the_Fermi_level_at_it_and_0.15_eV_above": [30, 32, 31]}, "structure": {"repeat_in_the_plane_A": [[2.8246, 0.0, 0.0], [-1.4123, 11.5604, 0.0]], "lower_crystal": {"fills_the_heights_below_A": 0.807, "vectors_A": [[-2.8246, 0.0, 0.0], [1.4123, -11.5604, 0.0], [-1.4123, 4.6587, 0.488]], "atoms_A": [["Al", 0.706, 7.206, 6.908]]}, "atoms_between_A": [["Al", -0.706, 9.105, 1.05], ["Al", 2.118, 2.207, 1.549], ["Al", 0.706, 6.864, 2.026], ["Al", -0.706, 11.532, 2.524], ["Al", 2.118, 4.62, 3.011], ["Al", 0.706, 9.291, 3.488], ["Al", 0.706, 2.382, 3.996], ["Al", -0.706, 7.034, 4.458], ["Al", 2.118, 0.148, 4.983], ["Al", 0.706, 4.783, 5.456], ["Al", -0.706, 9.463, 5.913], ["Al", 2.118, 2.542, 6.456], ["Al", 0.706, 7.198, 6.875], ["Al", 0.706, 0.317, 7.454], ["Al", 2.118, 4.939, 7.906], ["Al", 0.706, 9.628, 8.327], ["Al", 0.706, 2.704, 8.924], ["Al", -0.706, 7.361, 9.271], ["Al", 2.118, 0.501, 9.981], ["Al", 0.706, 5.1, 10.366], ["Al", -0.706, 9.8, 10.716], ["Al", 2.118, 2.901, 11.405], ["Al", 0.706, 7.537, 11.62], ["Al", 0.706, 0.754, 12.619], ["Al", 2.118, 5.294, 12.868], ["Al", 0.706, 9.946, 13.057], ["Al", 2.118, 2.722, 14.183], ["Al", 0.706, 7.344, 14.231], ["Al", -0.706, 9.487, 15.322], ["Al", 0.706, 4.818, 15.358], ["Al", 2.118, 0.265, 15.458], ["Al", -0.706, 6.973, 16.563], ["Al", 0.706, 2.355, 16.71], ["Al", 0.706, 9.199, 17.605], ["Al", 2.118, 4.526, 17.837], ["Al", -0.706, 11.5, 18.149], ["Al", 0.706, 6.756, 18.945], ["Al", 2.118, 2.116, 19.229], ["Al", -0.706, 9.033, 19.937], ["Al", 0.706, 4.335, 20.296], ["Al", 0.706, 11.297, 20.718], ["Al", -0.706, 6.589, 21.336], ["Al", 0.706, 1.945, 21.727], ["Al", 0.706, 8.857, 22.319], ["Al", 2.118, 4.175, 22.745], ["Al", -0.706, 11.112, 23.208], ["Al", 0.706, 6.426, 23.751], ["Al", 2.118, 1.771, 24.205], ["Al", -0.706, 8.684, 24.729], ["Al", 0.706, 4.006, 25.191], ["Al", 0.706, 10.918, 25.679]], "upper_crystal": {"fills_the_heights_above_A": 25.934, "vectors_A": [[2.8246, 0.0, 0.0], [-1.4123, 11.5604, 0.0], [1.4123, -4.6587, 0.488]], "atoms_A": [["Al", 0.706, 4.355, 20.322]]}}, "notes_on_the_results": {"doubts": ["Few or none of the search's random starts led straight to this form, so a lower one may well exist."]}, "run_times": ["r²SCAN relaxation between two leads, in our DFT code (79 atoms): 7 s on one H100.", "r²SCAN transmission in our DFT code (113 atoms): 61 s on one H100.", "PBEsol transmission in our DFT code (113 atoms): 51 s on one H100.", "LAK transmission in our DFT code (113 atoms): 87 s on one H100."]}